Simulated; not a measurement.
{"formula": "Ti3Ni2Si4", "space_group": "C2/m", "property": "relaxed structure and formation energy", "method": {"name": "r²SCAN", "program": "dft", "known_error": "On alloys and other crystals with few anions or none in our tests, it missed measured formation enthalpies by 0.05 eV per atom and volumes by 1.5% on average. Its competing phases and elements may have used any of our builds. Put on one zero, their energies agreed within 0.13 meV per atom in nine of ten, but about one magnetic run in fifty ended in another state."}, "notes": ["A learned potential took the relaxation's first steps, and DFT finished it. No distortion of lower symmetry was looked for, except any that an order of spins or orbitals brings, so the crystal may be unstable against one.", "The hull is built from a list of measured and predicted phases of these elements, in the same method. Most of those were relaxed by a learned potential and then loosely by DFT, which in a few left the potential's cell as it was.", "In our tests the cohesive energies of 22 transition metals missed by 0.4 eV per atom on average, and a compound carries its elements' errors in proportion.", "The states at the Fermi level are averaged over about 0.1 eV.", "A label such as Ti1 counts that element's sites, in the structure's order.", "The formation energy is relative to ω-Ti (lower in r²SCAN than its usual form), ferromagnetic fcc Ni and diamond Si.", "Our list of phases has no other structure of this formula, so none was compared."], "structure": {"cell": {"a": 9.265, "b": 3.838, "c": 7.352, "beta": 111.32}, "sites": [["Ti", "2a", 0, 0, 0], ["Ti", "4i", 0.3679, 0, 0.3092], ["Ni", "4i", 0.3319, 0, 0.6663], ["Si", "4i", 0.0879, 0, 0.4111], ["Si", "4i", 0.2818, 0, 0.9332]], "relaxed_in": "r²SCAN", "before_relaxation": {"source": "a calculated one from the Alexandria database", "space_group": "C2/m", "cell": {"a": 9.318, "b": 3.869, "c": 7.404, "beta": 111.75}, "sites": [["Ti", "2a", 0, 0, 0], ["Ti", "4i", 0.3671, 0, 0.3098], ["Ni", "4i", 0.3337, 0, 0.6681], ["Si", "4i", 0.0868, 0, 0.4105], ["Si", "4i", 0.2822, 0, 0.9343]]}}, "values": {"formation_energy_eV_per_atom": -0.709, "energy_above_hull_meV_per_atom": 59, "cohesive_energy_eV_per_atom": 5.38, "band_gap_eV": 0.0, "states_at_fermi_level_per_eV_per_atom": 0.44, "unenhanced_sommerfeld_coefficient_mJ_per_K2_per_mol_of_atoms": 1.03, "density_g_per_cm3": 5.09, "volume_Å3_per_atom": 13.53, "magnetic_order": "none", "dimensions_of_bonding": 3, "is_polar": false, "nearest_neighbours_Å": {"Ni–Si": 2.17, "Ti–Si": 2.58}, "neighbours": {"Ti1": "8 Si (4 at 2.70 and 4 at 2.83 Å), 4 Ni at 3.06 Å and 2 Ti at 3.34 Å", "Ti2": "8 Si at 2.58 to 2.95 Å, 4 Ni (3 at 2.72 and 1 at 2.76 Å) and 2 Ti at 2.98 and 3.34 Å", "Ni": "4 Si (1 at 2.17, 2 at 2.21 and 1 at 2.36 Å), 6 Ti (3 at 2.72, 1 at 2.76 and 2 at 3.06 Å) and 2 Ni at 3.04 Å", "Si1": "3 Ni (2 at 2.21 and 1 at 2.36 Å), 1 Si at 2.43 Å and 6 Ti at 2.70 to 2.95 Å", "Si2": "1 Ni at 2.17 Å, 2 Si at 2.33 Å and 6 Ti at 2.58 to 2.83 Å"}, "lowest_mixture_of_other_formulas": [{"formula": "Ti4Ni4Si7", "space_group": "I4/mmm", "share_of_atoms": 0.556, "formation_energy_eV_per_atom": -0.719, "structure_is_from": "the Materials Project"}, {"formula": "TiSi", "space_group": "Pnma", "share_of_atoms": 0.222, "formation_energy_eV_per_atom": -0.796, "structure_is_from": "the Materials Project"}, {"formula": "TiNiSi", "space_group": "Pnma", "share_of_atoms": 0.222, "formation_energy_eV_per_atom": -0.867, "structure_is_from": "the Materials Project"}], "energy_above_that_mixture_meV_per_atom": 59}, "notes_on_the_results": {"notes": ["No lower state came from starting with parallel or opposed spins."]}, "run_times": {"relaxation_and_ground_state": ["The learned potential PET-OMat, first guess at the structure, which DFT may not use (9 atoms): 11 s on 4 vCPUs (AMD EPYC).", "r²SCAN single point, 3 runs (9 atoms): from 12 s (72 k-points, spin-polarised) to 12 s (288 k-points, light settings) on 4 vCPUs (AMD EPYC), summing to 36 s.", "r²SCAN single point, 9 runs: from 7 s (9 atoms, 288 k-points, spin-polarised, light settings) to 22 s (18 atoms, 144 k-points, spin-polarised, light settings) on 16 vCPUs (AMD EPYC), summing to 1.9 min.", "r²SCAN relaxation (9 atoms, 375 k-points, 7 steps): 14 s on 16 vCPUs (AMD EPYC).", "r²SCAN single point with band energies (9 atoms, 400 k-points, bands at 482 k-points): 12 s on 16 vCPUs (AMD EPYC).", "Together these used 40 vCPU-minutes."]}}